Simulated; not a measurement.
{"formula": "HfS3", "space_group": "Cmcm", "property": "infrared spectrum", "method": {"name": "r²SCAN+rVV10, from the harmonic vibrations at Γ and the Born charges, with the response to a field in r²SCAN", "program": "dft", "known_error": "In our tests of r²SCAN on 200 measured infrared and Raman lines of 41 crystals, half of the frequencies were within 1.6% and nine in ten within 7%, soft ones worst, but no intensity was compared with a measurement."}, "notes": ["By symmetry, the optical modes are 4Ag + 4B1g + B2g + 3B3g, seen in Raman spectra alone; 2B1u + 3B2u + 3B3u, seen in infrared spectra alone; and Au, seen in neither.", "Only a few kinds of bond are examined in naming a mode's motion, so it may also stretch others.", "The lines are at their harmonic, transverse frequencies. Stability away from Γ wasn't calculated. Intensities are areas, averaged over directions and for a mole of the formula as it's written. A relative one has the largest as 100, and is null where symmetry forbids the line. Brackets give the direction of the field that is absorbed. Only the main shares of the kinetic energy are given.", "The values leave out spin–orbit coupling.", "The remaining notes are on the crystal's structure and ground state.", "The gap in r²SCAN+rVV10 is typically 20 to 30% too narrow, by our tests."], "caution": "The crystal's structure or ground state is in some doubt; see the notes after the results.", "structure": {"cell": {"a": 5.1, "b": 18.193, "c": 3.596}, "sites": [["Hf", "4c", 0, 0.1742, 0.25], ["S", "4c", 0, 0.7239, 0.25], ["S", "8g", 0.2042, 0.9111, 0.25]], "relaxed_in": "r²SCAN+rVV10", "starting_structure": "a calculated one from the Alexandria database"}, "values": {"infrared_active_lines": 8, "strongest_line_cm-1": 210, "its_intensity_km_per_mol": 393, "total_intensity_km_per_mol": 787, "highest_polar_longitudinal_frequency_cm-1": 526, "lines": [{"frequency_cm-1": 61, "symmetry": "B1g", "relative_intensity": null, "raman_active": true, "kinetic_energy": "S 69%, Hf 31%"}, {"frequency_cm-1": 80, "symmetry": "B3g", "relative_intensity": null, "raman_active": true, "kinetic_energy": "Hf 76%, S 24%"}, {"frequency_cm-1": 88, "symmetry": "B1g", "relative_intensity": null, "raman_active": true, "kinetic_energy": "Hf 52%, S 48%"}, {"frequency_cm-1": 111, "symmetry": "B3u (∥ a)", "relative_intensity": 1, "raman_active": false, "kinetic_energy": "S 90%"}, {"frequency_cm-1": 118, "symmetry": "B2g", "relative_intensity": null, "raman_active": true, "kinetic_energy": "S 100%", "motion": "turns S₂ groups"}, {"frequency_cm-1": 123, "symmetry": "Au", "relative_intensity": null, "raman_active": false, "kinetic_energy": "S 100%", "motion": "turns S₂ groups"}, {"frequency_cm-1": 124, "symmetry": "Ag", "relative_intensity": null, "raman_active": true, "kinetic_energy": "Hf 76%, S 24%"}, {"frequency_cm-1": 210, "symmetry": "B1u (∥ c)", "relative_intensity": 100, "raman_active": false, "kinetic_energy": "S 69%, Hf 31%", "motion": "shifts S₂ groups"}, {"frequency_cm-1": 216, "symmetry": "B3g", "relative_intensity": null, "raman_active": true, "kinetic_energy": "S 76%, Hf 24%", "motion": "shifts S₂ groups"}, {"frequency_cm-1": 230, "symmetry": "B1u (∥ c)", "relative_intensity": 27, "raman_active": false, "kinetic_energy": "S 96%"}, {"frequency_cm-1": 238, "symmetry": "B3u (∥ a)", "relative_intensity": 28, "raman_active": false, "kinetic_energy": "S 98%", "motion": "stretches Hf–S"}, {"frequency_cm-1": 242, "symmetry": "B3g", "relative_intensity": null, "raman_active": true, "kinetic_energy": "S 100%"}, {"frequency_cm-1": 250, "symmetry": "B1g", "relative_intensity": null, "raman_active": true, "kinetic_energy": "S 84%, Hf 16%", "motion": "stretches Hf–S"}, {"frequency_cm-1": 260, "symmetry": "B2u (∥ b)", "relative_intensity": 8, "raman_active": false, "kinetic_energy": "S 74%, Hf 26%", "motion": "shifts S₂ groups"}, {"frequency_cm-1": 265, "symmetry": "Ag", "relative_intensity": null, "raman_active": true, "kinetic_energy": "S 80%, Hf 20%", "motion": "shifts S₂ groups"}, {"frequency_cm-1": 269, "symmetry": "B3u (∥ a)", "relative_intensity": 21, "raman_active": false, "kinetic_energy": "S 77%, Hf 23%", "motion": "stretches Hf–S"}, {"frequency_cm-1": 322, "symmetry": "Ag", "relative_intensity": null, "raman_active": true, "kinetic_energy": "S 96%", "motion": "stretches Hf–S"}, {"frequency_cm-1": 334, "symmetry": "B1g", "relative_intensity": null, "raman_active": true, "kinetic_energy": "S 98%", "motion": "stretches Hf–S"}, {"frequency_cm-1": 343, "symmetry": "B2u (∥ b)", "relative_intensity": 10, "raman_active": false, "kinetic_energy": "S 91%", "motion": "stretches Hf–S"}, {"frequency_cm-1": 523, "symmetry": "B2u (∥ b)", "relative_intensity": 5, "raman_active": false, "kinetic_energy": "S 100%", "motion": "stretches S–S"}, {"frequency_cm-1": 529, "symmetry": "Ag", "relative_intensity": null, "raman_active": true, "kinetic_energy": "S 99%", "motion": "stretches S–S"}]}, "ground_state": {"method": "r²SCAN+rVV10", "program": "dft", "energy_above_hull_meV_per_atom": 8, "magnetic_order": "none"}, "notes_on_the_results": {"notes": ["The Born charges, as means over directions and each element's atoms, are 3.51 for Hf and −1.17 for S. A line's dipole needn't follow from the mean Born charges, since their principal values run from 2.09 to 5.60 for Hf and from −2.33 to −0.18 for S.", "The remaining notes are on the crystal's structure and ground state.", "The crystal lies 8 meV per atom above another structure of this formula, one from the Materials Project in space group P2_1/m."]}, "run_times": {"this_property": ["r²SCAN+rVV10 finite-difference Γ-point phonons with their ground state (8 atoms, 140 k-points): 42 s on 16 vCPUs (AMD EPYC).", "r²SCAN DFPT permittivity and Born charges with their ground state (8 atoms, 140 k-points, 480-point k-mesh for the density and further k-points of its own for the field's response): 40 s on 16 vCPUs (AMD EPYC).", "Together these used 22 vCPU-minutes."]}}